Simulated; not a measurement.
{"step": "cyclo[C(CH3)N(CH3)SiH2N(CH3)]* → cyclo[C(CH3)N(CH3)SiHN(CH3)]* + H*", "face": "NiSi(010)", "about": "Part of a network of reactions for the thermal atomic layer deposition of NiSi on itself. The slab was cut from the crystal at rev-vdW-DF2's lattice (a = 5.156, b = 3.364, c = 5.600 Å), and is 6.7 Å thick, with its lowest 40% of atoms held and Ni and Si outermost. In rev-vdW-DF2 its surface energy is 16% above that of the lowest face that was tried, (111), at chemical potentials midway between those of the film's equilibria with its two neighbouring solids. In rev-vdW-DF2's tests of this slab with Cl, CO and an adatom, a finer k-mesh than the energies' moved an energy of adsorption by up to 0.01 eV (0.9%), a wider cell (where the site was the same) by 0.05 eV (3.9%), and more held layers by 0.03 eV (2.3%), where the percentages are of those energies' mean size. Large adsorbates in the wide cell also shift the top atoms sideways, by up to 0.5 Å, which those tests don't cover. ", "method": "Plane-wave PAW DFT in our DFT code. rev-vdW-DF2 made the structures and vibrations, from starts that learned potentials proposed, and r²SCAN+rVV10, optB88-vdW and RPBE are single points on those structures. optB88-vdW is close kin to rev-vdW-DF2, so their agreement shows little, and RPBE has no dispersion, so it binds large fragments too weakly. A star marks what is adsorbed. Each fragment is alone in its cell on a clean face, where a film that grows is crowded and rough. Energies are electronic, with no zero-point energy unless they say so. The slab is Ni40Si40, with its lowest 32 atoms held, in a cell of 1.16 nm² by 22.5 Å, with a dipole correction. Its k-mesh is 2×2 shifted for structures and 3×3 shifted for energies, which are extrapolated from a Gaussian smearing of 0.2 eV. Each energy had a search for lower electronic states. rev-vdW-DF2's also tested for a magnet, and the other methods have spin only where it found one. Wavenumbers are with the slab held still, so by the reduced mass the stretch of a bond to one of its atoms is too low, by up to about half where that atom is much the lighter. Reactants and products are each at their lowest found, and apart, from runs that aren't among those timed here. Atoms count as bonded within 1.22 times the sum of their covalent radii plus 0.1 Å, and hollows of different stacking aren't told apart.", "search": "The learned potential PET-MAD began 18 scans and 40 guesses with the bonds half made, and refined the lowest, which it also tried at 24 other places. Another learned potential climbed from 32 copies of the lowest tops. DFT tried 3 of the lowest paths, and a lower one may exist. Moves between sites and conformers are taken to be faster than the step. One calculator jumped between all these structures, which is the likely cause of any warning on its trajectory's energy.", "known_errors": ["Against 15 barriers of small molecules on Ru, Rh, Ir and NiAl, derived from measurements (three are those of functionals that match molecular beams, one of them RPBE), the mean absolute error was 0.41 eV (46% of the mean size) in rev-vdW-DF2, 0.50 (55%) in r²SCAN+rVV10, 0.35 (39%) in optB88-vdW and 0.16 (18%) in RPBE. On average rev-vdW-DF2 put the 7 from the gas 0.56 eV (77%) too low, the 5 splittings on the surface 0.29 eV (31%) too low and the 3 recombinations 0.28 eV (22%) too high. In rev-vdW-DF2, 29 differences between them of over 0.2 eV (0.87 on average) were 58% off, and 86% had the right sign. So rev-vdW-DF2 missed our pass mark (0.2 eV and 25%, with differences under 50% off and 85% right in sign). RPBE met it. Trends between faces are barely tested. No measured case had a halogen, a precursor or a large ligand, or was on Mo or a silicide.", "A random 162 steps were searched again on PET-MAD alone, about three times as hard and from another seed. In rev-vdW-DF2 its top was over 0.1 eV lower (about 14% of a typical barrier) in 24, and that much higher in 11. Only 10 of the lower ones were converged saddles that lead to the products, and those were at most 0.5 eV lower.", "As a test of the program alone, VASP made r²SCAN+rVV10 single points on the same structures for 1099 steps of smaller fragments without spin. Its barriers differed from our DFT code's by a mean 0.004 eV (0.6% of their mean size), and by at most 0.03."], "outcome": "The top is a saddle that was converged on DFT's forces, with a negative curvature along its mode. DFT relaxations from its two sides gave the structures before and after it. Those could stop at 0.05 eV/Å, so either may be a shelf and no true minimum.", "top_above_the_reactants_eV": {"rev-vdW-DF2": 0.25, "r²SCAN+rVV10": 0.3, "optB88-vdW": 0.3, "RPBE": 0.41, "range": "0.16 eV, 51% of their mean size (0.05 eV without RPBE)"}, "reaction_energy_eV": {"rev-vdW-DF2": -0.31, "r²SCAN+rVV10": -0.37, "optB88-vdW": -0.29, "RPBE": -0.2, "range": "0.17 eV, 58% of their mean size (0.08 eV without RPBE)", "signs": "agree"}, "rates": {"about": "By transition-state theory, at kT/h over the highest in free energy of the top and the two sides, with no tunnelling, diffusion or count of equivalent paths. Where two fragments meet, a constant is per site, and is to be multiplied by both coverages. The adsorbate's atoms vibrate harmonically on a rigid slab, with imaginary modes and those under 50 cm⁻¹ raised to that, which understates the entropy of what is loosely bound.", "°C": [200, 300, 400], "forward": {"rev-vdW-DF2_zero_point_change_to_the_top_eV": -0.07, "rev-vdW-DF2_prefactor_over_the_top_at_300_°C_per_s": "7.4e+12", "log10_rate_constant_per_s": {"rev-vdW-DF2": [10.8, 11.3, 11.6], "r²SCAN+rVV10": [10.4, 10.9, 11.2], "optB88-vdW": [10.3, 10.8, 11.2], "RPBE": [9.1, 9.8, 10.4], "range": [1.7, 1.5, 1.2], "range_without_RPBE": [0.5, 0.5, 0.4]}}, "backward": {"rev-vdW-DF2_zero_point_change_to_the_top_eV": -0.06, "rev-vdW-DF2_prefactor_over_the_top_at_300_°C_per_s": "8.3e+12", "log10_rate_constant_per_s": {"rev-vdW-DF2": [7.4, 8.4, 9.2], "r²SCAN+rVV10": [6.3, 7.5, 8.4], "optB88-vdW": [7.1, 8.2, 8.9], "RPBE": [6.9, 8.0, 8.8], "range": [1.1, 0.9, 0.8], "range_without_RPBE": [1.1, 0.9, 0.8]}}}, "in_rev-vdW-DF2": {"apart": {"cyclo[C(CH3)N(CH3)SiH2N(CH3)]*": "C to 1 Si; N to 1 Ni; Si to 2 Ni and 1 Si; H to 1 Ni; N to 1 Si", "cyclo[C(CH3)N(CH3)SiHN(CH3)]*": "C to 1 Ni and 1 Si; N to 1 Si (×2); Si to 2 Ni and 1 Si", "H*": "H to 1 Si"}, "along_the_path": {"before": {"eV_against_the_top_on_the_structures_mesh": -0.05, "parting_Si11–H12_Å": 1.83, "bonded": "C to 1 Ni and 1 Si; N to 1 Si (×2); Si to 2 Ni and 1 Si; H to 1 Ni"}, "top": {"eV_against_the_top_on_the_structures_mesh": 0.0, "parting_Si11–H12_Å": 2.51, "bonded": "C to 1 Ni and 1 Si; N to 1 Si (×2); Si to 2 Ni and 1 Si; H to 1 Ni"}, "after": {"eV_against_the_top_on_the_structures_mesh": -0.22, "parting_Si11–H12_Å": 3.18, "bonded": "C to 1 Ni and 1 Si; N to 1 Si (×2); Si to 2 Ni and 1 Si; H to 2 Ni"}}, "at_the_top": {"bonds_to_the_slab_Å": {"C5–Ni(s)": [2.12], "C5–Si(s)": [2.38], "N6–Si(s)": [1.87], "Si11–Ni(s)": [2.33, 2.39], "Si11–Si(s)": [2.76], "H12–Ni(s)": [1.53], "N14–Si(s)": [1.85]}, "own_bonds_Å": {"C1–C5": 1.51, "C5–N6": 1.51, "N6–C7": 1.48, "N6–Si11": 2.0, "Si11–H13": 1.5, "C5–N14": 1.54, "Si11–N14": 1.95, "N14–C15": 1.48}, "bader_charge_e": -1.01, "bader_charges_e": {"C1": 0.03, "C5": 0.27, "N6": -1.49, "C7": 0.29, "Si11": 1.78, "N14": -1.5, "C15": 0.29}, "work_function_eV": {"clean": 5.01, "with_it": 3.98}, "d_band_centre_of_the_bonded_atoms_when_clean_eV": -1.77, "largest_move_of_a_slab_atom_Å": 0.24, "wavenumbers_cm-1": "241i 118 126 151 180 222 233 239 242 257 300 315 320 351 370 392 417 471 525 545 632 682 688 755 783 990 1018 1063 1070 1080 1097 1114 1130 1176 1349 1383 1388 1413 1416 1424 1432 1444 1445 1710 2072 2901 2920 2923 2984 2986 3001 3015 3017 3034", "structure_Å": "C1 0.00 0.00 2.98; H2 -0.59 -0.20 3.89; H3 0.90 -0.64 2.99; H4 0.35 1.04 3.00; C5 -0.77 -0.25 1.69; N6 -2.08 0.49 1.59; C7 -2.36 1.54 2.60; H8 -3.36 1.96 2.40; H9 -1.62 2.35 2.51; H10 -2.35 1.12 3.61; Si11 -3.25 -1.13 1.62; H12 -5.02 0.64 1.46; H13 -3.53 -1.22 3.10; N14 -1.38 -1.66 1.59; C15 -0.97 -2.70 2.56; H16 -1.51 -3.63 2.31; H17 -1.22 -2.40 3.58; H18 0.11 -2.90 2.47; Si(s) -0.67 -1.79 -0.12; Ni(s) 0.61 0.01 0.10; Si(s) -2.68 0.93 -0.13; Ni(s) -4.78 -0.06 0.12; Ni(s) -4.20 -2.55 0.04"}}, "run_times": ["a search for a fragment's poses with the learned potential PET-MAD (98 atoms): 706 s on 16 vCPUs (AMD EPYC).", "a search for a step's saddles with the learned potential PET-MAD (98 atoms): 584 s on 16 vCPUs (Intel Xeon).", "rev-vdW-DF2 search for a saddle and its ends in our DFT code, with the learned potential PET-MAD choosing the steps (98 atoms): 591 s on 16 vCPUs (AMD EPYC).", "rev-vdW-DF2 relaxation of a slab in our DFT code (80 atoms): 40 s on 16 vCPUs (Intel Xeon).", "rev-vdW-DF2 single point on a slab in our DFT code, with a search for lower electronic states, 3 runs (80 to 98 atoms): 25 to 866 s each on 16 vCPUs (AMD EPYC, Intel Xeon).", "r²SCAN+rVV10 single point on a slab in our DFT code, with a search for lower electronic states, 2 runs (80 to 98 atoms): 189 to 243 s each on 16 vCPUs (AMD EPYC, Intel Xeon).", "optB88-vdW single point on a slab in our DFT code, with a search for lower electronic states, 2 runs (80 to 98 atoms): 48 to 72 s each on 16 vCPUs (AMD EPYC, Intel Xeon).", "RPBE single point on a slab in our DFT code, with a search for lower electronic states, 2 runs (80 to 98 atoms): 28 to 53 s each on 16 vCPUs (AMD EPYC, Intel Xeon).", "searches for saddles and their ends with a learned potential, and not DFT (98 atoms): 12 s on one shared H100.", "rev-vdW-DF2 force constants of an adsorbate by finite differences in our DFT code, 3 runs (98 atoms): 522 to 565 s each on 16 vCPUs (AMD EPYC, Intel Xeon)."]}